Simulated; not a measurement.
{"material": "amorphous Ti₆₇Hf₂₃Si₁₀ oxide", "family": "amorphous high-κ oxides", "design": {"base": "Ti", "second": "Hf", "second_percent": 23, "third": "Si", "third_percent": 10, "fourth": null, "fourth_percent": 0, "nitrogen": 0}, "nominal_atomic_percent": {"Hf": 7.67, "O": 66.67, "Si": 3.33, "Ti": 22.33}, "method": "One cell of this glass, which learned potentials quenched from the melt and DFT then relaxed. One cell's values scatter about the glass's. Springs kept the hot anions from pairing. So fast a quench leaves more disorder than a real glass has, and the composition may really crystallise or unmix. VASP then calculated the cells in r²SCAN+rVV10 at one k-point, without spin. A cell counts as relaxed if no force is over 0.15 eV/Å. A learned potential proposes how the ions follow a strain or a field, and directions in which it slides are pinned. That can leave one cell's modulus a fifth too high. The moduli are Voigt's averages, an upper bound. Neighbours are counted within 1.32 times the cation's usual distance to its three nearest anions, and their means are over the cations. The mean bond length averages each kind of bond's median. The formation energy is from the elements' crystals and molecules, whose runs had their own cutoff and k-meshes, with no correction. The electrons' responses are plain r²SCAN's. The spectrum is of independent electrons on a finer mesh, with the empty bands raised by HSE06's shift. Tauc's line is fitted where α is 30,000 to 200,000 per cm, and no gap is given where it ends well below the cells' lowest transitions. The index is at 633 nm, from ε∞ in a finite field, with that spectrum's dispersion.", "check_against_measurements": {"summary": "Against measurements on dense films and bulk glasses of oxides and oxynitrides, this method's mean error, and its root-mean-square error in a change, were: density 1% low and 5% (45 cases); Young's modulus 18% low and 21% (29 cases); index 1% high and 3% (34 cases); dielectric constant κ 3% low and 37% (76 cases); Tauc gap 13% low and 23% (31 cases, and 1 with no value). Over amorphous materials of all sorts, they were 1% high and 2% for 50 bond lengths, and 1% high and 13% for 53 coordination numbers. No formation energy or thermal conductivity was compared.", "properties": {"density": {"bar": "met", "least_change_taken_as_resolved": "12%"}, "Young's modulus": {"bar": "missed, with an error in a change of 21% (23% among films), against a bar of 11% and 64% for predicting no change", "least_change_taken_as_resolved": "26%"}, "refractive index": {"bar": "missed, with an error in a change of 4.1% among films, against a bar of 3.5% and 19% for predicting no change", "least_change_taken_as_resolved": "7%"}, "dielectric constant κ": {"bar": "missed, with an error in a change of 37% (45% among films), against a bar of 15% and 90% for predicting no change", "least_change_taken_as_resolved": "57%"}, "Tauc gap": {"bar": "missed, with an error in a change of 23%, against a bar of 9% and 39% for predicting no change", "least_change_taken_as_resolved": "26%"}, "mean bond length": {"bar": "missed, with an error in a change of 2.7% among films, against a bar of 2% and 22% for predicting no change", "least_change_taken_as_resolved": "4%"}, "mean coordination number": {"bar": "missed, with an error in a change of 13% (15% among films), against a bar of 10% and 69% for predicting no change", "least_change_taken_as_resolved": "17%"}}}, "atoms_in_the_cell": {"Hf": 7, "O": 66, "Si": 4, "Ti": 22}, "density_g_per_cm3": 4.921, "youngs_modulus_gpa": 95.836, "mean_coordination": 5.424, "mean_bond_length_angstrom": 1.934, "formation_energy_ev_per_atom": -3.323, "static_dielectric_constant": 23.993, "refractive_index": 2.2, "tauc_gap_ev": 4.16, "bulk_modulus_gpa": 69.763, "shear_modulus_gpa": 37.7, "electronic_dielectric_constant": 4.606, "hse06_gap_between_levels_at_gamma_ev": 4.269, "failures": [], "structure_from_the_learned_potential": {"cubic_cell_side_angstrom": 10.532, "positions_angstrom": {"Hf": [[8.298, 1.492, 1.182], [9.453, 5.677, 2.356], [8.528, 3.471, 7.04], [2.584, 7.978, 3.688], [7.727, 6.491, 8.151], [7.566, 8.629, 0.92], [3.055, 8.87, 0.528]], "O": [[5.323, 4.55, 5.476], [8.068, 5.377, 6.439], [1.928, 0.008, 0.512], [6.793, 2.906, 8.021], [9.156, 7.317, 4.829], [4.686, 9.95, 10.498], [9.435, 8.726, 7.185], [1.729, 3.14, 5.277], [0.494, 4.583, 3.397], [1.152, 9.704, 3.134], [8.667, 1.286, 7.186], [9.221, 9.97, 4.958], [4.69, 3.687, 10.406], [6.448, 7.164, 6.456], [0.529, 5.471, 5.906], [0.991, 8.071, 4.996], [5.035, 1.724, 6.444], [6.833, 10.26, 5.998], [0.15, 10.326, 8.676], [6.892, 8.033, 9.257], [2.296, 4.409, 1.436], [6.088, 6.21, 3.545], [2.291, 5.54, 9.511], [3.905, 7.918, 9.41], [9.671, 3.292, 5.248], [4.788, 9.281, 7.346], [9.766, 6.651, 8.241], [8.316, 4.635, 9.07], [6.814, 5.099, 0.707], [9.266, 3.376, 1.946], [6.534, 3.177, 3.116], [1.381, 7.837, 10.095], [1.227, 1.893, 2.573], [5.952, 5.444, 8.569], [7.882, 6.817, 1.937], [4.058, 3.337, 3.508], [3.624, 6.404, 7.047], [10.486, 5.202, 0.567], [8.594, 9.23, 2.664], [6.836, 8.472, 4.304], [2.577, 1.471, 7.097], [1.326, 7.866, 7.529], [9.838, 0.256, 0.882], [6.722, 2.361, 0.199], [2.664, 7.195, 1.672], [2.908, 0.945, 4.429], [5.866, 0.712, 3.894], [4.732, 5.283, 1.954], [3.032, 6.067, 4.146], [8.301, 5.041, 3.873], [3.534, 9.483, 2.427], [10.369, 3.522, 7.94], [7.26, 2.575, 5.419], [9.187, 2.133, 9.885], [8.394, 1.292, 3.223], [4.258, 1.517, 9.049], [0.916, 2.703, 0.014], [3.802, 3.731, 7.683], [6.489, 0.207, 8.819], [6.929, 0.009, 1.017], [4.067, 8.508, 4.85], [0.076, 7.27, 2.537], [5.761, 7.655, 1.199], [0.643, 0.688, 5.822], [4.019, 1.646, 1.462], [9.201, 8.335, 10.298]], "Si": [[1.958, 1.566, 5.61], [3.938, 2.128, 7.608], [0.509, 4.146, 4.979], [6.205, 6.213, 1.826]], "Ti": [[10.112, 8.754, 3.622], [6.731, 1.118, 7.31], [5.188, 1.22, 0.069], [0.44, 0.829, 10.218], [5.58, 8.744, 5.752], [1.636, 6.098, 0.536], [7.556, 10.225, 4.133], [5.502, 2.314, 4.475], [2.47, 0.451, 2.698], [6.461, 4.029, 9.846], [9.991, 3.728, 9.626], [0.01, 7.167, 6.286], [8.172, 3.083, 3.844], [4.816, 5.092, 7.139], [0.724, 3.343, 1.817], [2.638, 7.012, 8.437], [4.485, 5.131, 3.897], [9.828, 10.497, 6.746], [10.347, 8.348, 8.957], [3.956, 3.612, 1.51], [5.44, 9.112, 8.964], [7.486, 6.552, 4.87]]}}, "structure_relaxed_by_dft": {"cubic_cell_side_angstrom": 10.54, "positions_angstrom": {"Hf": [[8.321, 1.541, 1.165], [9.419, 5.646, 2.311], [8.521, 3.476, 7.055], [2.592, 7.956, 3.687], [7.736, 6.507, 8.128], [7.553, 8.638, 0.925], [3.049, 8.866, 0.523]], "O": [[5.312, 4.538, 5.483], [8.051, 5.375, 6.423], [1.946, 0.012, 0.487], [6.797, 2.895, 8.051], [9.159, 7.336, 4.851], [4.705, 9.898, 10.504], [9.424, 8.717, 7.192], [1.725, 3.133, 5.299], [0.482, 4.576, 3.397], [1.136, 9.698, 3.13], [8.647, 1.295, 7.186], [9.23, 9.962, 4.95], [4.699, 3.879, 10.376], [6.483, 7.203, 6.445], [0.534, 5.487, 5.909], [1.001, 8.078, 4.987], [5.033, 1.716, 6.466], [6.857, 10.282, 6.002], [0.107, 10.327, 8.689], [6.892, 8.012, 9.277], [2.301, 4.416, 1.426], [6.085, 6.204, 3.569], [2.235, 5.543, 9.498], [3.884, 7.915, 9.402], [9.669, 3.308, 5.271], [4.8, 9.305, 7.335], [9.778, 6.663, 8.247], [8.335, 4.654, 9.036], [6.913, 5.11, 0.745], [9.281, 3.367, 1.952], [6.529, 3.204, 3.145], [1.369, 7.848, 10.117], [1.295, 1.911, 2.572], [5.982, 5.447, 8.538], [7.884, 6.875, 2.014], [4.051, 3.32, 3.488], [3.638, 6.41, 7.059], [10.491, 5.193, 0.556], [8.603, 9.261, 2.647], [6.839, 8.502, 4.288], [2.573, 1.456, 7.149], [1.322, 7.893, 7.538], [9.869, 0.309, 0.892], [6.707, 2.399, 0.228], [2.655, 7.195, 1.674], [2.879, 0.906, 4.48], [5.874, 0.716, 3.89], [4.76, 5.269, 1.967], [3.024, 6.047, 4.139], [8.318, 5.034, 3.864], [3.525, 9.484, 2.428], [10.385, 3.516, 7.917], [7.254, 2.593, 5.435], [9.161, 2.186, 9.87], [8.381, 1.309, 3.215], [4.345, 1.559, 9.091], [0.909, 2.697, 0.016], [3.796, 3.723, 7.702], [6.512, 0.166, 8.849], [6.944, 0.037, 0.993], [4.089, 8.476, 4.844], [0.052, 7.239, 2.543], [5.761, 7.647, 1.189], [0.606, 0.708, 5.861], [4.104, 1.673, 1.393], [9.192, 8.353, 10.317]], "Si": [[1.942, 1.559, 5.662], [3.945, 2.115, 7.647], [0.509, 4.152, 4.989], [6.22, 6.214, 1.843]], "Ti": [[10.099, 8.734, 3.608], [6.706, 1.105, 7.343], [5.283, 1.122, 0.088], [0.469, 0.831, 10.221], [5.598, 8.759, 5.74], [1.617, 6.104, 0.539], [7.561, 10.246, 4.129], [5.499, 2.327, 4.467], [2.446, 0.414, 2.753], [6.468, 4.057, 9.86], [10.017, 3.744, 9.601], [0.022, 7.189, 6.286], [8.181, 3.079, 3.879], [4.808, 5.072, 7.149], [0.741, 3.346, 1.821], [2.625, 7.001, 8.431], [4.481, 5.106, 3.895], [9.788, 10.499, 6.75], [10.349, 8.362, 8.972], [3.969, 3.615, 1.459], [5.437, 9.073, 8.955], [7.508, 6.547, 4.858]]}}, "run_times": ["melt and quench on the learned potential PET-MAD-S 1.6 (with VASP's single points, to correct its pressure), 6 runs (99 to 102 atoms): 7,202 to 9,181 s each on 4 vCPUs (AMD EPYC).", "r²SCAN+rVV10 relaxation in VASP, 6 runs (99 to 102 atoms): 314 to 2,814 s each on 16 vCPUs (AMD EPYC, Intel Xeon).", "r²SCAN response to a field in VASP, 4 runs (99 to 102 atoms): 887 to 2,087 s each on 16 vCPUs (AMD EPYC, Intel Xeon).", "r²SCAN+rVV10 force constants in VASP, 4 runs (99 to 102 atoms): 900 to 1,348 s each on 16 vCPUs (AMD EPYC, Intel Xeon).", "r²SCAN+rVV10 elastic constants in VASP, 6 runs (99 to 102 atoms): 947 to 2,650 s each on 16 vCPUs (AMD EPYC, Intel Xeon).", "HSE06 levels in VASP, 4 runs (99 to 102 atoms): 219 to 320 s each on 16 vCPUs (AMD EPYC, Intel Xeon).", "r²SCAN optical spectrum in VASP, 4 runs (99 to 102 atoms): 638 to 819 s each on 16 vCPUs (AMD EPYC, Intel Xeon)."]}